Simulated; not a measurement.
{"series": "Atoms on a site of Sn, beside a vacancy on a site of O, in monolayer SnO", "what_changes": "what is put in", "about": "These values are gathered from the members' own records, and the series may have further members that aren't given here. A pair of members is compared in the methods that have both. The methods disagree on it if two put it in opposite orders, each by more than any stated margin, and it's otherwise too close to tell if one is within that margin. Signs are counted likewise. A percentage is null where the mean size is within the margin. Agreement between methods doesn't show that they're right.", "quantities": [{"quantity": "the neutral defect's formation energy, with every element from its own phase, in eV", "methods_and_checks": ["Plane-wave DFT, of single defects or pairs in free-standing monolayers, in cells of 72 to 252 sites at Γ, with no spin–orbit coupling. Each charge's lowest shape and spin was searched for, and charged cells are corrected to a lone defect. HSE06, r²SCAN+rVV10 and rev-vdW-DF2 are relaxed on their own lattices. The screened hybrid, whose exact exchange follows the sheet's screening, is a single point on HSE06's structure. X_Y is X on a site of Y, v a vacancy, ad an adatom and i an interstitial. The levels missed their lab check, by about 15% of the gap against 12 that were measured on substrates, and ordered those no better than chance. HSE06's type of doping was right in 24 of 26 cases. No formation energy was checked against a measurement."], "members": [{"member": "v_Sn–v_O", "HSE06": 3.24, "r²SCAN+rVV10": 3.99, "rev-vdW-DF2": 3.75}, {"member": "In_Sn–v_O", "HSE06": 3.99, "r²SCAN+rVV10": 4.34, "rev-vdW-DF2": 4.16}, {"member": "Sb_Sn–v_O", "HSE06": 4.74, "r²SCAN+rVV10": 5.26, "rev-vdW-DF2": 5.07}], "agreement": {"margin": 0.1, "all methods": {"on_each_member's_sign": {"agree": 3, "disagree": 0}, "on_each_pair's_order": {"agree": 3, "disagree": 0}}, "r²SCAN+rVV10 against HSE06": {"on_each_member's_sign": {"agree": 3, "disagree": 0}, "on_each_pair's_order": {"agree": 3, "disagree": 0}, "mean_difference": 0.54, "mean_absolute_difference_as_percent_of_the_mean_size": 13.5, "mean_absolute_difference_in_changes_between_members_as_percent_of_their_mean_size": 26.7}, "rev-vdW-DF2 against HSE06": {"on_each_member's_sign": {"agree": 3, "disagree": 0}, "on_each_pair's_order": {"agree": 3, "disagree": 0}, "mean_difference": 0.337, "mean_absolute_difference_as_percent_of_the_mean_size": 8.4, "mean_absolute_difference_in_changes_between_members_as_percent_of_their_mean_size": 22.7}}}, {"quantity": "the (+1/0) level, in eV above the middle of each method's own gap", "methods_and_checks": ["Plane-wave DFT, of single defects or pairs in free-standing monolayers, in cells of 72 to 252 sites at Γ, with no spin–orbit coupling. Each charge's lowest shape and spin was searched for, and charged cells are corrected to a lone defect. HSE06, r²SCAN+rVV10 and rev-vdW-DF2 are relaxed on their own lattices. The screened hybrid, whose exact exchange follows the sheet's screening, is a single point on HSE06's structure. X_Y is X on a site of Y, v a vacancy, ad an adatom and i an interstitial. The levels missed their lab check, by about 15% of the gap against 12 that were measured on substrates, and ordered those no better than chance. HSE06's type of doping was right in 24 of 26 cases. No formation energy was checked against a measurement."], "members": [{"member": "v_Sn–v_O", "note": "HSE06's gap is 3.99 eV.", "HSE06": -1.7, "screened hybrid": -1.68, "r²SCAN+rVV10": -1.69, "rev-vdW-DF2": -1.66}, {"member": "In_Sn–v_O", "note": "HSE06's gap is 3.99 eV.", "HSE06": 0.14, "screened hybrid": 0.08, "r²SCAN+rVV10": 0.0, "rev-vdW-DF2": 0.12}, {"member": "Sb_Sn–v_O", "note": "HSE06's gap is 3.99 eV.", "HSE06": -0.01, "screened hybrid": -0.1, "r²SCAN+rVV10": -0.06, "rev-vdW-DF2": 0.13}], "agreement": {"margin": 0.1, "all methods": {"on_each_member's_sign": {"agree": 1, "disagree": 0, "too_close_to_tell": 2}, "on_each_pair's_order": {"agree": 2, "disagree": 0, "too_close_to_tell": 1}}, "screened hybrid against HSE06": {"on_each_member's_sign": {"agree": 1, "disagree": 0, "too_close_to_tell": 2}, "on_each_pair's_order": {"agree": 3, "disagree": 0}, "mean_difference": -0.0433, "mean_absolute_difference_as_percent_of_the_mean_size": 9.2, "mean_absolute_difference_in_changes_between_members_as_percent_of_their_mean_size": 6.0}, "r²SCAN+rVV10 against HSE06": {"on_each_member's_sign": {"agree": 1, "disagree": 0, "too_close_to_tell": 2}, "on_each_pair's_order": {"agree": 2, "disagree": 0, "too_close_to_tell": 1}, "mean_difference": -0.06, "mean_absolute_difference_as_percent_of_the_mean_size": 10.8, "mean_absolute_difference_in_changes_between_members_as_percent_of_their_mean_size": 8.2}, "rev-vdW-DF2 against HSE06": {"on_each_member's_sign": {"agree": 2, "disagree": 0, "too_close_to_tell": 1}, "on_each_pair's_order": {"agree": 2, "disagree": 0, "too_close_to_tell": 1}, "mean_difference": 0.0533, "mean_absolute_difference_as_percent_of_the_mean_size": 10.8, "mean_absolute_difference_in_changes_between_members_as_percent_of_their_mean_size": 8.7}}}, {"quantity": "the (0/-1) level, in eV above the middle of each method's own gap", "methods_and_checks": ["Plane-wave DFT, of single defects or pairs in free-standing monolayers, in cells of 72 to 252 sites at Γ, with no spin–orbit coupling. Each charge's lowest shape and spin was searched for, and charged cells are corrected to a lone defect. HSE06, r²SCAN+rVV10 and rev-vdW-DF2 are relaxed on their own lattices. The screened hybrid, whose exact exchange follows the sheet's screening, is a single point on HSE06's structure. X_Y is X on a site of Y, v a vacancy, ad an adatom and i an interstitial. The levels missed their lab check, by about 15% of the gap against 12 that were measured on substrates, and ordered those no better than chance. HSE06's type of doping was right in 24 of 26 cases. No formation energy was checked against a measurement."], "members": [{"member": "v_Sn–v_O", "note": "HSE06's gap is 3.99 eV.", "HSE06": 1.22, "screened hybrid": 1.11, "r²SCAN+rVV10": 1.07, "rev-vdW-DF2": 1.16}, {"member": "In_Sn–v_O", "note": "HSE06's gap is 3.99 eV.", "HSE06": 0.54, "screened hybrid": 0.56, "r²SCAN+rVV10": 0.5, "rev-vdW-DF2": 0.47}, {"member": "Sb_Sn–v_O", "note": "HSE06's gap is 3.99 eV.", "HSE06": 0.09, "screened hybrid": 0.17, "r²SCAN+rVV10": 0.13, "rev-vdW-DF2": 0.12}], "agreement": {"margin": 0.1, "all methods": {"on_each_member's_sign": {"agree": 2, "disagree": 0, "too_close_to_tell": 1}, "on_each_pair's_order": {"agree": 3, "disagree": 0}}, "screened hybrid against HSE06": {"on_each_member's_sign": {"agree": 2, "disagree": 0, "too_close_to_tell": 1}, "on_each_pair's_order": {"agree": 3, "disagree": 0}, "mean_difference": -0.00333, "mean_absolute_difference_as_percent_of_the_mean_size": 11.4, "mean_absolute_difference_in_changes_between_members_as_percent_of_their_mean_size": 16.8}, "r²SCAN+rVV10 against HSE06": {"on_each_member's_sign": {"agree": 2, "disagree": 0, "too_close_to_tell": 1}, "on_each_pair's_order": {"agree": 3, "disagree": 0}, "mean_difference": -0.05, "mean_absolute_difference_as_percent_of_the_mean_size": 12.4, "mean_absolute_difference_in_changes_between_members_as_percent_of_their_mean_size": 16.8}, "rev-vdW-DF2 against HSE06": {"on_each_member's_sign": {"agree": 2, "disagree": 0, "too_close_to_tell": 1}, "on_each_pair's_order": {"agree": 3, "disagree": 0}, "mean_difference": -0.0333, "mean_absolute_difference_as_percent_of_the_mean_size": 8.6, "mean_absolute_difference_in_changes_between_members_as_percent_of_their_mean_size": 8.8}}}]}